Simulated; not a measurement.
{"formula": "Y2NiSb4", "space_group": "P-4m2", "property": "Bader charges", "method": {"name": "r²SCAN+rVV10, with Bader's analysis of the density", "program": "our DFT code", "known_error": "In our tests on over 100 crystals, our DFT code's and VASP's mean charges of an element differed by 0.01 e in the median, and by about 0.3 e at most, in perchlorates, where our DFT code's match a calculation with all the electrons."}, "notes": ["Sites are numbered by element in the order of the structure's list, and are given only where an element's atoms differ by 0.05 e or more.", "A Bader charge is not an oxidation state: in a salt it's usually smaller, and in an alloy it also counts how the atoms share the space.", "Our own script averages the atoms' charges, and gives any maximum of the density on a bond between two like atoms of a non-metal or metalloid to those atoms.", "Electrons between the atoms, as in an electride, count as an atom's unless the density has a maximum there.", "The values leave out spin–orbit coupling."], "structure": {"cell": {"a": 4.294, "c": 9.349}, "sites": [["Y", "2g", 0, 0.5, 0.2347], ["Ni", "1a", 0, 0, 0], ["Sb", "1c", 0.5, 0.5, 0.5], ["Sb", "1d", 0, 0, 0.5], ["Sb", "2g", 0, 0.5, 0.8715]], "relaxed_in": "r²SCAN+rVV10", "starting_structure": "a calculated one, made by putting other elements into a structure from the Materials Project or the Crystallography Open Database and relaxing it with the learned potential PET-OMat"}, "values": {"mean_charges_e": {"Y": 1.68, "Ni": -0.58, "Sb": -0.7}, "charges_of_unlike_sites_e": {"Sb1": -0.63, "Sb2": -0.58, "Sb3": -0.79}, "mean_basin_volumes_Å3": {"Y": 16.2, "Ni": 15.3, "Sb": 31.1}}, "ground_state": {"method": "r²SCAN+rVV10", "program": "our DFT code", "energy_above_hull_meV_per_atom": 33, "magnetic_order": "none"}, "run_times": {"this_property": ["Our DFT code, r²SCAN+rVV10 single point with Bader charges (7 atoms, 512 k-points): 27 s on 4 vCPUs (AMD EPYC)."]}}